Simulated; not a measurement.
{"defect": "a vacancy of N", "place": "2.5 Å into the amorphous Si₃N₄ from interface 2, GaN(1-100) under Si₃N₄", "stack": "Si₃N₄ on GaN(1-100)", "series": ["the N vacancy in a stack of Si₃N₄ on GaN(1-100), by its depth at interface 2, GaN(1-100) under Si₃N₄"], "model": "The clean cell has 298 atoms and is 12.7 × 10.4 Å in the plane. It repeats 13 Å of GaN and 11 Å of amorphous Si₃N₄, with no vacuum. In the plane the GaN has r²SCAN's lattice constant (a = 3.184 Å). The film is one small, fully bonded network of about 2.8 g/cm³, which stands in for the glass. 10% of its atoms are H, which its band edges and permittivity leave out. Each face has seven Ga–N and seven N–Si bonds to the film. In r²SCAN the highest filled level, which lies mostly on N in the film, is 0.8 eV over the channel's valence edge. One H bridges Ga and Si. The cell is one of 48 networks that were annealed by switching bonds under a model of springs, with 18 H atoms on chosen sorts of site. The learned potential PET-MAD relaxed the lowest, and r²SCAN chose among eight for a low energy, a clean gap, a small field in the channel and a usual density. The cell was aged until 47 anneals and pushes with PET-MAD proposed nothing that r²SCAN put 0.01 eV lower. r²SCAN then relaxed its atoms and its period. A real interface has many local structures, and this is only one.", "method": "Plane-wave PAW DFT in our DFT code, with waves that fade out about a cutoff of 510 eV and end at 561, the one k-point (¼, ¼, ¼) and 0.01 eV of Gaussian smearing. The meta-GGA r²SCAN and the screened hybrid HSE06 each relaxed all the atoms, at a fixed lattice. The learned potential PET-MAD, which knows no charge, relaxed 100 starts near this site and proposed 26 forms. Rough neutral single points, and then the relaxed states' orbitals, suggested which charges could be stable with the Fermi level between about 0.7 and 4.8 eV on HSE06's scale below. No charge past ±4 was tried, nor past ±2 in a cell that differs from the clean one only by an O atom or an added H. r²SCAN relaxed the likeliest forms, and some that were built by rule, with the charge +3, +2, +1, 0, −1, −2 or −3. In each charge that it held, it also relaxed any new form among the lowest two that another learned potential found from those forms and 32 or more distortions. That search had two rounds, whose starts and forms are counted together, repeats included. The second had more and other distortions, and handed up to twice as many forms to r²SCAN. HSE06 relaxed the lowest of them and further starts, with the charge +3, +2, +1, 0 or −1. Each charge's lowest state was then solved again, in every functional, with a free spin and a search for lower electronic states. A charge counts only if it stays at the defect. Its periodic images are removed by this study's own solution of Komsa and Pasquarello's model, with a Gaussian charge and a fitted dipole between layers of calculated permittivity, lined up at the far atoms. As a check, HSE06 relaxed each state again in a cell of twice the area, without that search. A layer's band edges are calculated apart, in the same functional on a k-mesh, and lined up by the potential at its inner atoms. They are the bulk material's, and lack a thin layer's confinement, though a monolayer's are those of the lone sheet. A crystal's have r²SCAN's shift from spin–orbit coupling, which nothing else has, and a glass's lie in the tails of its bands. No energy has vibrations or temperature.", "known_errors": "Against 10 measured levels of dangling bonds at Si and SiC under SiO₂, HSE06 was 0.58 eV off on average (28% of the gap). That failed our check, as it did no better between like cases than predicting no change. On Si its +1/0 levels were on average 0.31 eV too low (28%), and its 0/−1 levels 0.13 eV too high (12%). On SiC those of a C adatom over a second-layer C, which may not be the measured centre, were 2.01 eV too high (62%). On the hollow site, which was tried afterwards, its +1/0 level was 0.43 eV too low (13%), and its 0/−1 level 0.92 eV too high (28%). Against 46 measured levels of main-group defects in bulk crystals, placed in the middle of such stacks' channels, HSE06 gave a value for 43, and was 0.13 eV off on average (7% of the gap). That missed our marks, but beat predicting no change between like cases. Against 24 measured levels of transition metals placed likewise, HSE06 was 0.18 eV off on average (13% of the gap). That passed our check. Against 9 measured levels in insulators, which are less surely assigned, HSE06 gave a value for 7, and was 0.54 eV off on average (8% of the insulator's calculated gap), mostly too low. That missed our marks, but beat predicting no change between like cases. Against 36 measured valence offsets at insulators, HSE06 was 0.73 eV off on average (36% of their size), mostly too low. That missed our marks, but beat predicting no change between like cases. HSE06's isotropic hyperfine couplings were a median of 22% from 9 measured ones. That missed our marks, but beat predicting no change between like cases. At the nitride's K centre (a dangling bond on Si with three N behind it), HSE06 had the neutral's spin on that Si, as measured, at 6 of 6 sites, and the measured negative U at 2 of 6 sites (with no value at 1). The mean of its two levels was 1.22 eV too low (27% of the gap). This is no independent check. A 4×4 k-mesh moved r²SCAN's formation energies of seven defects by up to 0.03 eV (about 1%) in a stack on Si that is 12 Å wide, and a Si vacancy's by 0.18 eV (about 5%) in one of 11 Å. The search for forms had one round unless the method says two, and it can miss a lower one, above all in a glass. After one round, a harder search put some charge over 0.1 eV lower in r²SCAN in 18 of 70 random defects, by 0.55 eV on average (19% of those formation energies) and up to 1.3. After two, a third round did so in 8 of 50 others, by 0.47 eV on average (23% of those formation energies) and up to 1.0. A state with fewer than two unpaired electrons had our DFT code's light search for lower electronic states, and its standard one lowered none of 180 such states. In 139 defects, VASP's r²SCAN levels on the same structures differed by 0.02 eV on average (0.8% of the first layer's HSE06 gap).", "notes": ["A cell of twice the area moves HSE06's energy of charge +3 by -0.17 eV, so the values aren't converged to better than that.", "The defect may have further levels in its own layer's wider gap, since a charge whose orbital lies in the bands of GaN can't be kept on it here.", "A level within about 1 eV of an edge of amorphous Si₃N₄ may be that of a carrier which the glass traps by itself, beside the defect.", "In HSE06 the valence band of amorphous Si₃N₄ reaches into the gap of GaN, to 0.97 eV, so a level or a Fermi level under that lies in that band.", "At a level outside the gap of GaN, one of the two charges would in time give its carrier to those bands. It stays at the defect here, since this thin cell's gap is wider or its own atoms hold it."], "conventions": "Edges, levels and orbitals count from each functional's own valence edge of GaN, where that layer comes nearest to the defect. A formation energy has the Fermi level there, and exchanges atoms with N₂ molecules. Atoms keep their numbers in the clean stack. The near atoms' places count from the defect's centre, with z across the layers. Each is at its periodic image nearest that, so a bond may cross the cell's edge. An IAO charge is an atom's charge in our DFT code's intrinsic atomic orbitals. A distortion includes any shift of whole layers against each other, which so small a cell can exaggerate.", "the_site_in_the_clean_stack_in_HSE06": {"atoms": [{"atom": "N254", "bonds_angstrom": ["Si 1.671", "Si 1.675", "Si 1.717"], "bond_angles_degrees": [93.7, 129.2, 132.1], "iao_charge": -1.16}], "distances_between_its_neighbours_angstrom": [2.48, 3.06, 3.06]}, "band_edges_eV": {"HSE06": {"GaN": {"valence": 0.0, "conduction": 3.21}, "amorphous Si₃N₄": {"valence": 0.97, "conduction": 5.41}}, "HISS": {"GaN": {"valence": 0.0, "conduction": 4.06}, "amorphous Si₃N₄": {"valence": 0.91, "conduction": 6.19}}, "TASK": {"GaN": {"valence": 0.0, "conduction": 3.11}, "amorphous Si₃N₄": {"valence": 1.04, "conduction": 5.55}}, "r²SCAN": {"GaN": {"valence": 0.0, "conduction": 2.36}, "amorphous Si₃N₄": {"valence": 1.03, "conduction": 4.58}}, "G₀W₀ from HSE06, in the bulk crystal, on HSE06's scale, with no like correction to the defect's levels": {"known_error": "G₀W₀'s edges aren't shown to be better than the hybrids'. It has no vertex terms or vibrations, its gap of Si is 1.41 eV, or 26% over the 1.12 measured at room temperature, and a start from r²SCAN made seven crystals' gaps 6 to 15% narrower.", "GaN": {"valence": -0.8, "conduction": 3.11}}}, "lowest held charges as the Fermi level rises through the gap of GaN": {"HSE06": ["+3", "+1", "0"], "HISS": ["+3", "+1", "0"], "TASK": ["+3", "+1", "0"], "r²SCAN": ["+3", "+1"]}, "charge_transition_levels": [{"charges": "+3/+2", "eV": {"HSE06": 1.56, "HISS": 2.01, "TASK": 1.23, "r²SCAN": 0.97}, "against GaN": {"in the gap": ["HSE06", "HISS", "TASK", "r²SCAN"]}, "in_HSE06": {"both_charges_can_be_the_lowest": false, "mass_weighted_distortion_angstrom_root_u": 3.5, "from the edges of GaN, eV": {"over_valence": 1.56, "under_conduction": 1.65}, "from the edges of amorphous Si₃N₄, eV": {"over_valence": 0.59, "under_conduction": 3.86}, "at the fixed atoms of charge +3": {"vertical_level_eV": 2.95, "relaxation_energy_eV": 1.4}, "eV in a cell of twice the area": 1.61}}, {"charges": "+3/+1", "eV": {"HSE06": 1.15, "HISS": 1.53, "TASK": 0.7, "r²SCAN": 0.6}, "against GaN": {"in the gap": ["HSE06", "HISS", "TASK", "r²SCAN"]}, "in_HSE06": {"both_charges_can_be_the_lowest": true, "mass_weighted_distortion_angstrom_root_u": 6.6, "note": "The two charges differ in their bonds, so the distortion and any relaxation energy include that rebonding, which may have a barrier.", "from the edges of GaN, eV": {"over_valence": 1.15, "under_conduction": 2.06}, "from the edges of amorphous Si₃N₄, eV": {"over_valence": 0.18, "under_conduction": 4.26}, "eV in a cell of twice the area": 1.23}}, {"charges": "+2/+1", "eV": {"HSE06": 0.75, "HISS": 1.06, "TASK": 0.17, "r²SCAN": 0.24}, "against GaN": {"in the gap": ["HSE06", "HISS", "TASK", "r²SCAN"]}, "in_HSE06": {"both_charges_can_be_the_lowest": false, "mass_weighted_distortion_angstrom_root_u": 4.9, "note": "The two charges differ in their bonds, so the distortion and any relaxation energy include that rebonding, which may have a barrier.", "from the edges of GaN, eV": {"over_valence": 0.75, "under_conduction": 2.46}, "from the edges of amorphous Si₃N₄, eV": {"over_valence": -0.22, "under_conduction": 4.66}, "at the fixed atoms of charge +2": {"vertical_level_eV": 2.5, "relaxation_energy_eV": 1.74}, "eV in a cell of twice the area": 0.85}}, {"charges": "+1/0", "eV": {"HSE06": 3.09, "HISS": 3.5, "TASK": 2.89, "r²SCAN": 2.5}, "against GaN": {"in the gap": ["HSE06", "HISS", "TASK"], "over the conduction edge": ["r²SCAN"]}, "in_HSE06": {"both_charges_can_be_the_lowest": true, "mass_weighted_distortion_angstrom_root_u": 2.0, "from the edges of GaN, eV": {"over_valence": 3.09, "under_conduction": 0.12}, "from the edges of amorphous Si₃N₄, eV": {"over_valence": 2.12, "under_conduction": 2.32}, "at the fixed atoms of charge +1": {"vertical_level_eV": 3.79, "relaxation_energy_eV": 0.7}, "at the fixed atoms of charge 0": {"vertical_level_eV": 2.35, "relaxation_energy_eV": 0.74}, "eV in a cell of twice the area": 3.11}}, {"charges": "0/−1", "eV": {"HSE06": 3.77, "HISS": 4.19, "TASK": 3.59, "r²SCAN": 3.24}, "against GaN": {"over the conduction edge": ["HSE06", "HISS", "TASK", "r²SCAN"]}, "in_HSE06": {"both_charges_can_be_the_lowest": true, "mass_weighted_distortion_angstrom_root_u": 6.5, "note": "The two charges differ in their bonds, so the distortion and any relaxation energy include that rebonding, which may have a barrier.", "from the edges of GaN, eV": {"over_valence": 3.77, "under_conduction": -0.55}, "from the edges of amorphous Si₃N₄, eV": {"over_valence": 2.8, "under_conduction": 1.65}, "at the fixed atoms of charge −1": {"vertical_level_eV": 2.22, "relaxation_energy_eV": 1.55}, "eV in a cell of twice the area": 3.89}}], "U = E(q+1) + E(q−1) − 2E(q), in eV, by q": {"+2": {"HSE06": -0.8, "HISS": -0.95, "TASK": -1.05, "r²SCAN": -0.73}, "+1": {"HSE06": 2.34, "HISS": 2.45, "TASK": 2.72, "r²SCAN": 2.26}, "0": {"HSE06": 0.67, "HISS": 0.69, "TASK": 0.7, "r²SCAN": 0.74}}, "charge_states": [{"charge": "+3", "formation_energy_eV": {"HSE06": -2.9, "HISS": -3.69, "r²SCAN": -1.16}, "in_HSE06": {"net_spin_moment_mu_B": 0, "atoms": [{"atom": "Si239", "bonds_angstrom": {"N274": 1.653, "N287": 1.676, "N295": 1.679}, "bond_angles_degrees": [93.7, 113.1, 153.1], "iao_charge": 1.45, "iao_charge_in_the_clean_stack": 1.47}, {"atom": "Si224", "bonds_angstrom": {"N258": 1.711, "N250": 1.72, "N259": 1.751, "N173": 1.878}, "bond_angles_degrees": [92.3, 94.5, 98.2, 106.8, 112.9, 141.9], "iao_charge": 1.45, "iao_charge_in_the_clean_stack": 1.49}, {"atom": "Si236", "bonds_angstrom": {"N263": 1.636, "N258": 1.672, "N7": 1.673}, "bond_angles_degrees": [113.8, 119.5, 121.3], "iao_charge": 1.49, "iao_charge_in_the_clean_stack": 1.47}], "distances_across_the_defect_angstrom": {"Si224–Si236": 2.89, "Si239–Si236": 3.65, "Si239–Si224": 3.79}, "new_bonds_angstrom": {"N173–Si224": 1.88}, "largest_move_of_a_host_atom_angstrom": {"within 5 Å": 1.28, "beyond": 0.09}, "localised_orbitals": [{"eV": 2.73, "spin": "both", "filling": 0.0, "share_on_the_near_atoms": 0.79, "largest_shares": {"Si236": 0.29, "Si239": 0.09, "N287": 0.08, "N263": 0.07}}, {"eV": 3.74, "spin": "both", "filling": 0.0, "share_on_the_near_atoms": 0.66, "largest_shares": {"Si239": 0.22, "Si236": 0.14, "N295": 0.05, "N274": 0.04}}], "included_correction_for_periodic_images_eV": 1.04, "near_atoms_angstrom": {"Si236": [0.79, 0.0, 1.82], "Si239": [-1.91, -0.16, -0.63], "Si224": [1.87, -0.3, -0.84], "N259": [0.87, -1.68, -1.23], "N263": [0.24, 1.54, 1.7], "N258": [2.12, -0.32, 0.86], "N287": [-1.88, -1.23, 0.66], "N295": [-2.08, 1.19, 0.35], "Si217": [-0.73, 2.34, 0.57], "N250": [1.37, 0.74, -2.12], "N274": [-1.82, -0.91, -2.1], "N242": [-0.51, 2.67, -1.1], "Si232": [-0.6, -2.19, -2.04], "Si167": [0.06, 1.87, -2.52], "Si200": [-2.9, -0.02, 1.59], "N7": [0.51, -0.86, 3.23], "H168": [-1.02, 1.06, -3.06], "N173": [3.45, -1.23, -1.23]}}, "change of HSE06's formation energy in a cell of twice the area, eV": -0.17, "higher_forms_without_the_electronic_search": {"r²SCAN": [{"eV_higher": 0.71, "net_spin_moment_mu_B": 0, "new_bonds_angstrom": {"N173–Si224": 1.87, "N179–Si208": 1.87, "Si239–N262": 1.93}, "broken_bonds_angstrom": {"Si208–N262": 3.31}}]}}, {"charge": "+2", "formation_energy_eV": {"HSE06": -1.34, "HISS": -1.68, "r²SCAN": -0.2}, "in_HSE06": {"net_spin_moment_mu_B": 1, "atoms": [{"atom": "Si239", "bonds_angstrom": {"N287": 1.684, "N274": 1.703, "N295": 1.719}, "bond_angles_degrees": [92.5, 109.6, 141.6], "iao_charge": 1.25, "iao_charge_in_the_clean_stack": 1.47}, {"atom": "Si224", "bonds_angstrom": {"N258": 1.7, "N250": 1.724, "N259": 1.729, "N173": 1.934}, "bond_angles_degrees": [90.7, 92.4, 101.0, 108.8, 111.3, 141.0], "iao_charge": 1.42, "iao_charge_in_the_clean_stack": 1.49}, {"atom": "Si236", "bonds_angstrom": {"N263": 1.663, "N258": 1.699, "N7": 1.721}, "bond_angles_degrees": [111.6, 114.0, 114.6], "iao_charge": 1.31, "iao_charge_in_the_clean_stack": 1.47}], "distances_across_the_defect_angstrom": {"Si224–Si236": 2.73, "Si239–Si236": 3.05, "Si239–Si224": 3.32}, "new_bonds_angstrom": {"N173–Si224": 1.93}, "largest_move_of_a_host_atom_angstrom": {"within 5 Å": 1.21, "beyond": 0.08}, "hirshfeld_spins": {"Si239": 0.21, "Si236": 0.2, "N287": 0.11, "N295": 0.08}, "hyperfine_couplings_MHz": [{"atom": "Si236", "isotope": "Si-29", "isotropic": -134.1, "principal_values": [-181.4, -111.2, -109.7]}, {"atom": "Si239", "isotope": "Si-29", "isotropic": -108.3, "principal_values": [-147.8, -89.5, -87.6]}, {"atom": "N287", "isotope": "N-14", "isotropic": 24.3, "principal_values": [17.8, 18.2, 37.0]}, {"atom": "N258", "isotope": "N-14", "isotropic": 15.1, "principal_values": [12.6, 13.2, 19.6]}], "localised_orbitals": [{"eV": 0.53, "spin": "up", "filling": 1.0, "share_on_the_near_atoms": 0.76, "largest_shares": {"Si239": 0.16, "Si236": 0.16, "N287": 0.1, "N295": 0.07}}, {"eV": 2.25, "spin": "down", "filling": 0.0, "share_on_the_near_atoms": 0.85, "largest_shares": {"Si236": 0.2, "Si239": 0.19, "N287": 0.1, "N295": 0.07}}, {"eV": 3.33, "spin": "up", "filling": 0.0, "share_on_the_near_atoms": 0.79, "largest_shares": {"Si236": 0.26, "Si239": 0.22, "N7": 0.05, "N274": 0.05}}, {"eV": 4.1, "spin": "down", "filling": 0.0, "share_on_the_near_atoms": 0.64, "largest_shares": {"Si236": 0.2, "Si239": 0.17, "N7": 0.04, "N274": 0.04}}], "included_correction_for_periodic_images_eV": 0.47, "near_atoms_angstrom": {"Si239": [-1.52, -0.19, -0.48], "Si236": [0.66, -0.02, 1.64], "Si224": [1.78, -0.37, -0.82], "N258": [2.13, -0.33, 0.84], "N259": [0.9, -1.79, -1.25], "N263": [0.34, 1.61, 1.71], "N295": [-2.04, 1.15, 0.45], "N287": [-1.92, -1.28, 0.74], "Si217": [-0.72, 2.33, 0.61], "N250": [1.36, 0.69, -2.12], "N274": [-1.74, -0.93, -2.0], "N242": [-0.53, 2.61, -1.08], "Si232": [-0.6, -2.25, -2.03], "Si167": [0.06, 1.83, -2.51], "N7": [0.47, -0.84, 3.14], "Si200": [-2.93, -0.03, 1.55], "H168": [-1.01, 1.04, -3.08], "N173": [3.45, -1.25, -1.24]}}, "change of HSE06's formation energy in a cell of twice the area, eV": -0.12}, {"charge": "+1", "formation_energy_eV": {"HSE06": -0.59, "HISS": -0.62, "r²SCAN": 0.04}, "in_HSE06": {"net_spin_moment_mu_B": 0, "atoms": [{"atom": "Si239", "bonds_angstrom": {"N287": 1.71, "N295": 1.743, "N274": 1.753, "Si224": 2.453}, "bond_angles_degrees": [90.0, 96.0, 105.8, 109.8, 117.8, 135.4], "iao_charge": 1.15, "iao_charge_in_the_clean_stack": 1.47}, {"atom": "Si224", "bonds_angstrom": {"N259": 1.692, "N250": 1.728, "N258": 1.784, "Si239": 2.453}, "bond_angles_degrees": [87.9, 101.0, 105.7, 108.1, 116.9, 129.2], "iao_charge": 1.09, "iao_charge_in_the_clean_stack": 1.49}, {"atom": "Si236", "bonds_angstrom": {"N263": 1.656, "N258": 1.693, "N7": 1.71}, "bond_angles_degrees": [113.9, 115.3, 118.8], "iao_charge": 1.4, "iao_charge_in_the_clean_stack": 1.47}], "distances_across_the_defect_angstrom": {"Si239–Si224": 2.45, "Si224–Si236": 2.48, "Si239–Si236": 2.99}, "new_bonds_angstrom": {"Si224–Si239": 2.45}, "largest_move_of_a_host_atom_angstrom": {"within 5 Å": 0.39, "beyond": 0.11}, "localised_orbitals": [{"eV": 3.57, "spin": "both", "filling": 0.0, "share_on_the_near_atoms": 0.75, "largest_shares": {"Si236": 0.29, "Si239": 0.11, "Si224": 0.06, "N258": 0.05}}], "included_correction_for_periodic_images_eV": 0.12, "near_atoms_angstrom": {"Si224": [1.06, -0.3, -0.74], "Si239": [-1.38, -0.21, -0.45], "Si236": [0.69, 0.0, 1.7], "N258": [2.04, -0.36, 0.75], "N295": [-2.04, 1.14, 0.43], "N263": [0.29, 1.6, 1.73], "N287": [-1.85, -1.27, 0.81], "N259": [0.87, -1.89, -1.3], "Si217": [-0.75, 2.33, 0.6], "N250": [1.26, 0.68, -2.14], "N274": [-1.77, -1.05, -1.95], "N242": [-0.52, 2.66, -1.08], "Si167": [0.0, 1.86, -2.52], "Si232": [-0.62, -2.36, -2.04], "Si200": [-2.91, -0.03, 1.53], "N7": [0.47, -0.84, 3.17], "H168": [-1.13, 1.1, -3.04]}}, "change of HSE06's formation energy in a cell of twice the area, eV": -0.02}, {"charge": "0", "formation_energy_eV": {"HSE06": 2.5, "HISS": 2.88, "r²SCAN": 2.54}, "in_HSE06": {"net_spin_moment_mu_B": 1, "atoms": [{"atom": "Si239", "bonds_angstrom": {"N287": 1.72, "N295": 1.765, "N274": 1.787, "Si224": 2.372}, "bond_angles_degrees": [88.6, 99.1, 101.7, 110.4, 116.3, 137.0], "iao_charge": 1.08, "iao_charge_in_the_clean_stack": 1.47}, {"atom": "Si224", "bonds_angstrom": {"N259": 1.699, "N250": 1.765, "N258": 1.813, "Si239": 2.372}, "bond_angles_degrees": [89.3, 103.1, 104.4, 109.2, 121.8, 123.0], "iao_charge": 1.06, "iao_charge_in_the_clean_stack": 1.49}, {"atom": "Si236", "bonds_angstrom": {"N263": 1.7, "N258": 1.741, "N7": 1.758}, "bond_angles_degrees": [109.2, 111.8, 117.7], "iao_charge": 1.09, "iao_charge_in_the_clean_stack": 1.47}], "distances_across_the_defect_angstrom": {"Si239–Si224": 2.37, "Si224–Si236": 2.39, "Si239–Si236": 2.96}, "new_bonds_angstrom": {"Si224–Si239": 2.37}, "largest_move_of_a_host_atom_angstrom": {"within 5 Å": 0.47, "beyond": 0.08}, "hirshfeld_spins": {"Si236": 0.34, "Si239": 0.14, "Si224": 0.08, "N258": 0.06}, "hyperfine_couplings_MHz": [{"atom": "Si236", "isotope": "Si-29", "isotropic": -603.8, "principal_values": [-707.9, -552.2, -551.2]}, {"atom": "Si239", "isotope": "Si-29", "isotropic": -283.5, "principal_values": [-313.0, -270.4, -267.2]}, {"atom": "Si224", "isotope": "Si-29", "isotropic": 57.6, "principal_values": [49.3, 57.2, 66.3]}, {"atom": "N258", "isotope": "N-14", "isotropic": 36.0, "principal_values": [32.8, 33.8, 41.5]}], "localised_orbitals": [{"eV": 2.67, "spin": "up", "filling": 1.0, "share_on_the_near_atoms": 0.84, "largest_shares": {"Si236": 0.31, "Si239": 0.13, "Si224": 0.07, "N258": 0.06}}, {"eV": 4.48, "spin": "down", "filling": 0.0, "share_on_the_near_atoms": 0.68, "largest_shares": {"Si236": 0.24, "Si239": 0.12, "Si224": 0.07, "N258": 0.05}}], "included_correction_for_periodic_images_eV": 0.0, "near_atoms_angstrom": {"Si224": [0.99, -0.31, -0.7], "Si239": [-1.37, -0.2, -0.51], "Si236": [0.65, -0.04, 1.65], "N258": [2.1, -0.32, 0.73], "N295": [-2.02, 1.14, 0.44], "N287": [-1.92, -1.27, 0.72], "N263": [0.36, 1.63, 1.75], "N259": [0.84, -1.88, -1.32], "Si217": [-0.72, 2.32, 0.64], "N250": [1.31, 0.69, -2.12], "N274": [-1.82, -1.09, -1.99], "N242": [-0.5, 2.68, -1.05], "Si167": [0.02, 1.84, -2.48], "Si232": [-0.65, -2.36, -2.06], "Si200": [-2.89, -0.04, 1.49], "H168": [-1.12, 1.06, -2.98], "N7": [0.51, -0.82, 3.22]}}, "change of HSE06's formation energy in a cell of twice the area, eV": -0.01}, {"charge": "−1", "formation_energy_eV": {"HSE06": 6.26, "HISS": 7.07, "r²SCAN": 5.79}, "in_HSE06": {"net_spin_moment_mu_B": 0, "atoms": [{"atom": "Si239", "bonds_angstrom": {"N287": 1.741, "N274": 1.771, "N295": 1.789, "Si224": 2.198}, "bond_angles_degrees": [87.3, 99.0, 101.0, 101.3, 108.2, 149.4], "iao_charge": 1.04, "iao_charge_in_the_clean_stack": 1.47}, {"atom": "Si224", "bonds_angstrom": {"N259": 1.704, "N250": 1.775, "Si239": 2.198, "Si236": 2.29}, "bond_angles_degrees": [96.0, 98.1, 103.7, 112.7, 113.0, 129.2], "iao_charge": 0.73, "iao_charge_in_the_clean_stack": 1.49}, {"atom": "Si236", "bonds_angstrom": {"N258": 1.65, "N263": 1.737, "N7": 1.872, "Si224": 2.29}, "bond_angles_degrees": [83.1, 100.0, 102.9, 105.8, 126.4, 142.6], "iao_charge": 1.09, "iao_charge_in_the_clean_stack": 1.47}, {"atom": "N258", "bonds_angstrom": {"Si230": 1.637, "Si236": 1.65}, "bond_angles_degrees": [120.1], "iao_charge": -1.19, "iao_charge_in_the_clean_stack": -1.09}], "distances_across_the_defect_angstrom": {"Si239–Si224": 2.2, "Si224–Si236": 2.29, "Si239–Si236": 3.34}, "new_bonds_angstrom": {"Si224–Si239": 2.2}, "broken_bonds_angstrom": {"Si224–N258": 2.66}, "largest_move_of_a_host_atom_angstrom": {"within 5 Å": 0.89, "beyond": 0.21}, "localised_orbitals": [{"eV": 2.52, "spin": "both", "filling": 1.0, "share_on_the_near_atoms": 0.82, "largest_shares": {"N258": 0.2, "Si224": 0.17, "Si236": 0.14, "Si239": 0.12}}], "included_correction_for_periodic_images_eV": 0.1, "near_atoms_angstrom": {"Si224": [0.58, -0.23, -0.81], "Si236": [0.96, -0.02, 1.44], "Si239": [-1.62, -0.14, -0.68], "N287": [-1.92, -1.24, 0.64], "N263": [0.49, 1.64, 1.67], "N259": [0.72, -1.84, -1.35], "N295": [-2.06, 1.18, 0.44], "Si217": [-0.69, 2.3, 0.62], "N250": [1.22, 0.73, -2.15], "N258": [2.46, -0.56, 1.04], "N242": [-0.52, 2.71, -1.07], "N274": [-2.02, -1.16, -2.07], "Si167": [-0.06, 1.87, -2.5], "Si200": [-2.84, -0.04, 1.49], "N7": [0.56, -0.8, 3.1], "Si232": [-0.76, -2.36, -2.1], "H168": [-1.21, 1.1, -2.99], "Si230": [3.79, 0.09, 1.74]}}, "change of HSE06's formation energy in a cell of twice the area, eV": 0.11, "higher_forms_without_the_electronic_search": {"HSE06": [{"eV_higher": 0.14, "net_spin_moment_mu_B": 0, "new_bonds_angstrom": {"Si224–Si239": 2.3}}], "r²SCAN": [{"eV_higher": 0.12, "net_spin_moment_mu_B": 0, "new_bonds_angstrom": {"Si224–Si239": 2.31}}]}}], "to_add_to_HSE06's_formation_energies_eV": {"with N from amorphous Si₃N₄ that is in equilibrium with the element Si": -1.57}, "charges_tried_and_not_held": {"r²SCAN": {"−2": "an electron lay in the stack's own empty states, wholly or in part", "−3": "an electron lay in the stack's own empty states, wholly or in part"}}, "agreement_of_the_functionals": {"formation_energies_of_one_sign": "4 of 5"}, "run_times": ["r²SCAN relaxation in our DFT code (298 atoms): 88 s on 16 vCPUs (AMD EPYC).", "search of the defect's forms with the learned potential PET-MAD, 2 runs (297 atoms): 618 to 990 s each on 16 vCPUs (AMD EPYC).", "r²SCAN single point with a search for lower states in our DFT code (298 atoms): 146 s on 16 vCPUs (AMD EPYC).", "r²SCAN rough single points on the proposed forms in our DFT code, 7 runs (297 atoms): 104 to 236 s each on 16 vCPUs (AMD EPYC 9755, Intel Xeon 6975P-C).", "r²SCAN relaxation in our DFT code, 34 runs (297 atoms): 12 to 32 s each on one H100.", "relaxations with a learned potential, and not DFT, 10 runs (297 atoms): 10 to 18 s each on one shared H100.", "r²SCAN single point with a search for lower states in our DFT code, 5 runs (297 atoms): 12 to 16 s each on one H100.", "HSE06 relaxation in our DFT code (298 atoms): 22 s on one H200.", "HSE06 single point with a search for lower states in our DFT code (298 atoms): 43 s on one H200.", "HSE06 relaxation in our DFT code, 11 runs (297 to 595 atoms): 18 to 93 s each on one H100.", "HSE06 single point with a search for lower states in our DFT code, 10 runs (297 atoms): 41 to 56 s each on one H100.", "HISS single point with a search for lower states in our DFT code, 5 runs (297 atoms): 56 to 58 s each on one H100.", "HISS single point with a search for lower states in our DFT code (298 atoms): 59 s on one H200.", "TASK single point with a search for lower states in our DFT code, 5 runs (297 atoms): 13 to 16 s each on one H100.", "TASK single point with a search for lower states in our DFT code (298 atoms): 153 s on 16 vCPUs (AMD EPYC).", "HSE06 relaxation in our DFT code (596 atoms): 509 s on 60 vCPUs (AMD EPYC)."]}